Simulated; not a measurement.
{"formula": "Sb2Te2Se", "space_group": "R-3m", "property": "sound speeds, the Debye temperature, and rough estimates of the thermal conductivity", "method": {"name": "Christoffel's equation for sound, starting from the crystal as relaxed in r²SCAN+D3", "program": "dft", "run_in": "r²SCAN+D3", "by_quantity": ["Debye temperature, longitudinal speed of sound, transverse speed of sound: r²SCAN+D3, from the elastic constants"], "in_general": "The elastic constants, from strained cells in the ground state's own method, give the speeds and the Debye temperature. Cahill's model gives the conductivity of a glass, and Slack's formula a rough one for the crystal, with no scattering calculated and the anharmonicity guessed from Poisson's ratio. In our test on 51 measured crystals, with r²SCAN's elastic constants, Slack's was typically off by a factor of 2.6, either way. The ground state's own program gives the stresses. Our own scripts fit the elastic constants to them, and apply the published formulas."}, "structure": {"cell": {"a": 4.196, "c": 30.472}, "sites": [["Sb", "6c", 0, 0, 0.3919], ["Te", "6c", 0, 0, 0.2181], ["Se", "3a", 0, 0, 0]], "relaxed_in": "r²SCAN+D3", "starting_structure": "a measured one from the Crystallography Open Database"}, "values": {"longitudinal_sound_speed_of_a_polycrystal_in_km/s": 3.04, "shear_sound_speed_of_a_polycrystal_in_km/s": 1.8, "Debye_mean_of_the_sound_speeds_in_km/s": 1.91, "highest_sound_speed_in_any_direction_in_km/s": 3.73, "lowest_sound_speed_in_any_direction_in_km/s": 1.43, "acoustic_impedance_of_a_polycrystal_in_MRayl": 18.8, "Debye_temperature_from_the_elastic_constants_in_K": 181, "least_lattice_thermal_conductivity_at_300_K_by_Cahill's_model_in_W/(m_K)": 0.36, "lattice_thermal_conductivity_at_300_K_by_Slack's_formula_in_W/(m_K)": 3.9}, "notes_on_the_results": {"notes": ["Sound, from the elastic constants by the DFT code's r²SCAN+D3: in a polycrystal 3.04 km/s lengthwise and 1.80 in shear, from a bulk modulus of 30.6 GPa, a shear modulus of 20.0 GPa and a density of 6.20 g/cm³. Its acoustic impedance is 18.8 MRayl.", "The three waves' speeds in km/s are 3.65, 2.39 and 1.43 along a; 2.30, 1.63 and 1.63 along c. Over all directions they range from 1.43 to 3.73.", "Debye temperature: 181 K, from a mean speed of 1.91 km/s, which is over the single crystal's directions and weights the slowest waves most.", "Cahill's model gives 0.36 W/(m K) at 300 K for the conductivity that its lattice would have as a glass, which is roughly the least that it could have.", "Slack's formula gives 3.9 W/(m K) at 300 K, for 5 atoms in the primitive cell and a Grüneisen parameter of 1.42, which is only guessed from Poisson's ratio, 0.23. No scattering of phonons was calculated."]}, "run_times": {"this_calculation": ["r²SCAN+D3 relaxation in a fixed cell for the elastic constants, 5 runs (5 atoms, 16×16×16 k-mesh): from 33 s (3 steps) to 5.7 min (6 steps) on 16 vCPUs (AMD EPYC), summing to 14 min.", "r²SCAN+D3 single point for the elastic constants (5 atoms, 16×16×16 k-mesh): 10 s on 16 vCPUs (AMD EPYC).", "Together these used 3.6 vCPU-hours."]}}